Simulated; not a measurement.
{"formula": "La3ScO6", "space_group": "Cmc2_1", "property": "elastic stiffness", "method": {"name": "r²SCAN, from the stresses under strains of about 1% with the atoms relaxed, at 0 K", "program": "dft", "known_error": "In our tests of r²SCAN on semiconductors and insulators without moments, the bulk modulus was typically 6% from the measured one (167 crystals), and the shear modulus 4%, mostly too high (57)."}, "notes": ["The constants are the independent ones, in Voigt's notation, with x along a and y in the plane of a and b.", "The first three moduli are a polycrystal's, as Hill's means of Reuss's and Voigt's bounds, and they give the sound speeds and the Debye temperature. The hydrostatic bulk modulus is a single crystal's, in the limit of zero pressure. The minimum conductivity is Cahill's estimate of what vibrations alone would carry in the same solid fully disordered, at high temperature, and isn't the crystal's.", "An elastically stable crystal can still have unstable vibrations.", "The remaining notes are on the crystal's structure and ground state.", "The gap in r²SCAN is typically 20 to 30% too narrow, by our tests."], "structure": {"cell": {"a": 9.439, "b": 11.848, "c": 5.83}, "sites": [["La", "4a", 0, 0.1046, 0], ["La", "8b", 0.1948, 0.393, 0.0387], ["Sc", "4a", 0, 0.3117, 0.5695], ["O", "4a", 0, 0.284, 0.2276], ["O", "4a", 0, 0.4599, 0.7304], ["O", "8b", 0.1539, 0.239, 0.7431], ["O", "8b", 0.1598, 0.0124, 0.2714]], "relaxed_in": "r²SCAN", "starting_structure": "a calculated one from the Alexandria database"}, "values": {"bulk_modulus_GPa": 117, "shear_modulus_GPa": 46.4, "young_modulus_GPa": 123, "poisson_ratio": 0.32, "elastically_stable": true, "elastic_constants_GPa": {"C11": 186, "C12": 71.5, "C13": 82.2, "C22": 178, "C23": 74.7, "C33": 243, "C44": 37.8, "C55": 38.7, "C66": 37.4}, "density_g_per_cm3": 5.68, "hydrostatic_bulk_modulus_GPa": 116, "bulk_modulus_bounds_GPa": [116, 118], "shear_modulus_bounds_GPa": [44.8, 48.1], "universal_anisotropy_index": 0.38, "bulk_over_shear_modulus": 2.52, "young_moduli_along_x_y_z_GPa": [145, 142, 194], "linear_compressibilities_along_x_y_z_per_TPa": [3.14, 3.53, 1.97], "longitudinal_sound_speed_km_per_s": 5.61, "transverse_sound_speed_km_per_s": 2.86, "mean_sound_speed_km_per_s": 3.2, "debye_temperature_K": 376, "minimum_lattice_thermal_conductivity_W_per_m_K": 0.98}, "ground_state": {"method": "r²SCAN", "program": "dft", "energy_above_hull_meV_per_atom": 62, "magnetic_order": "none"}, "notes_on_the_results": {"notes": ["The remaining notes are on the crystal's structure and ground state.", "Another structure of this formula, one from the Materials Project in space group R-3, lies 18 meV per atom below the crystal."]}, "run_times": {"this_property": ["r²SCAN relaxation in a fixed cell for the elastic constants, 7 runs (20 atoms, 54 k-points): from 20 s (3 steps) to 37 s (5 steps) on 16 vCPUs (AMD EPYC), summing to 3.4 min."]}}